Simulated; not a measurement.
{"formula": "Fe14CoSi", "space_group": "Cmmm", "property": "electric field gradients and quadrupole couplings", "method": {"name": "r²SCAN", "program": "dft", "known_error": "In our tests on 74 crystals, none a known magnet or with a U, 83 quadrupole couplings lay typically 10% from the measured ones, but small ones can be far off, and in four salts with nearly degenerate d orbitals Fe's Mössbauer splittings were mostly 1.6 to 3 times too large."}, "notes": ["The gradients are for atoms at rest. Vzz is the tensor's principal value of largest size. A coupling is the size of eQVzz/h, for the isotope's tabulated quadrupole moment Q (Stone, IAEA, INDC(NDS)-0833, 2021). A site's number counts its element's sites in the structure's order.", "The gradients are those of the magnetic state, whose order, uneven filling of the orbitals or slight distortion can give a site a gradient or an asymmetry that the structure's symmetry forbids. Where it makes a site's atoms differ, the largest is given. An NQR line leaves out the hyperfine field of that order, which would split it.", "The remaining notes are on the crystal's structure and ground state.", "r²SCAN puts the magnetic metals Cr, Fe and Co too low in energy beside many of their compounds, so one that has been made can seem unstable, most of all where that element is among its competing phases.", "r²SCAN can give a metal moments that are too large, or that the real one lacks, and can choose the wrong order."], "caution": "Some of these results are doubtful; see the notes after them.", "values": {"sites": {"Fe1": {"Vzz_1e21_V_per_m2": -0.65, "asymmetry": 0.67}, "Fe2": {"Vzz_1e21_V_per_m2": 0.2, "asymmetry": 0.47}, "Fe3": {"Vzz_1e21_V_per_m2": 0.99, "asymmetry": 0.31}, "Fe4": {"Vzz_1e21_V_per_m2": 5.52, "asymmetry": 0.69}, "Fe5": {"Vzz_1e21_V_per_m2": 2.47, "asymmetry": 0.26}, "Fe6": {"Vzz_1e21_V_per_m2": 2.5, "asymmetry": 0.58}, "Co": {"Vzz_1e21_V_per_m2": 5.95, "asymmetry": 0.14, "Vzz_axis": "along a", "isotope": "59Co", "quadrupole_coupling_size_MHz": 60.4, "highest_NQR_line_MHz": 12.9}, "Si": {"Vzz_1e21_V_per_m2": 0.7, "asymmetry": 0.34}}}, "structure": {"cell": {"a": 5.749, "b": 8.035, "c": 8.026}, "sites": [["Fe", "2a", 0, 0, 0], ["Fe", "2b", 0.5, 0, 0], ["Fe", "4e", 0.25, 0.25, 0], ["Fe", "4f", 0.25, 0.25, 0.5], ["Fe", "8n", 0, 0.246, 0.2527], ["Fe", "8o", 0.2543, 0, 0.2509], ["Co", "2c", 0.5, 0, 0.5], ["Si", "2d", 0, 0, 0.5]], "relaxed_in": "r²SCAN", "starting_structure": "a calculated one from the Alexandria database"}, "ground_state": {"method": "r²SCAN", "program": "dft", "energy_above_hull_meV_per_atom": 14, "magnetic_order": "ferromagnetic"}, "notes_on_the_results": {"notes": ["By Löwdin's projections, Co's d orbitals hold 7.73 electrons, and dxy + dx²−y² − (dxz + dyz)/2 − dz² is +0.13, with z along the axis of Vzz. These counts move charge from anions to cations, so they compare only between sites with like neighbours, and to about 0.03 electron. A positive imbalance makes Vzz more positive, but uneven p orbitals, which aren't counted, often outweigh it.", "At Fe1, Fe2, Fe3, Fe4, Fe5, Fe6 and Si, a coarser mesh of k-points may change the gradient by up to a quarter, or by 0.04 × 10²¹ V/m² where it is small."]}, "run_times": {"this_property": ["r²SCAN single point with electric field gradients, 2 runs (16 atoms, spin-polarised): 58 s (500 k-points) and 97 s (968 k-points) on 16 vCPUs (AMD EPYC).", "r²SCAN single point (16 atoms, 1,152 k-points, spin-polarised): 2.5 min on 16 vCPUs (AMD EPYC).", "Together these used 81 vCPU-minutes."]}}